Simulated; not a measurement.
{"material": "amorphous Sb₄₃Te₅₇", "family": "infrared chalcogenide glasses", "design": {"base": "Te", "second": "Sb", "second_percent": 43, "third": null, "third_percent": 0, "fourth": null, "fourth_percent": 0}, "nominal_atomic_percent": {"Sb": 43.0, "Te": 57.0}, "method": "One cell of this glass, which learned potentials quenched from the melt and DFT then relaxed. One cell's values scatter about the glass's. The melts were cooled under a load, which was chosen to bring six trial glasses near their measured densities. So fast a quench leaves more disorder than a real glass has, and the composition may really crystallise or unmix. VASP then calculated the cells in r²SCAN+rVV10 at one k-point, without spin. A cell counts as relaxed if no force is over 0.15 eV/Å. A learned potential proposes how the ions follow a strain or a field, and directions in which it slides are pinned. That can leave one cell's modulus a fifth too high. The moduli are Voigt's averages, an upper bound. Neighbours are counted within 0.4 Å of the sum of their covalent radii but not across four-membered rings, and their means are over the atoms. The mean bond length averages each kind of bond's median. The formation energy is from the elements' crystals and molecules, whose runs had their own cutoff and k-meshes, with no correction. The electrons' responses are plain r²SCAN's. The spectrum is of independent electrons on a finer mesh, with the empty bands raised by HSE06's shift. Tauc's line is fitted where α is 100,000 to 400,000 per cm. The index is at 1550 nm, from that spectrum alone. The index leaves out the defects' absorption, below the Tauc gap or under 0.25 eV in r²SCAN. A nearly gapless cell's index can be a fifth from the others'.", "check_against_measurements": {"summary": "Against measurements on chalcogenide films and glasses, this method's mean error, and its root-mean-square error in a change, were: density 3% low and 4% (32 cases, and 1 with no value); Young's modulus 14% low and 20% (32 cases); index 7% high and 11% (18 cases); dielectric constant κ 4% high and 24% (8 cases, and 2 with no value); Tauc gap 22% low and 29% (27 cases). Over amorphous materials of all sorts, they were 1% high and 2% for 50 bond lengths, and 1% high and 13% for 53 coordination numbers. Between like materials the Tauc gap did no better than predicting no change. There were too few cases to judge dielectric constant κ. No formation energy or thermal conductivity was compared.", "properties": {"density": {"bar": "met", "least_change_taken_as_resolved": "10%"}, "Young's modulus": {"bar": "missed, with an error in a change of 20%, against a bar of 13% and 44% for predicting no change", "least_change_taken_as_resolved": "22%"}, "refractive index": {"bar": "missed, with an error in a change of 11%, against a bar of 3.5% and 22% for predicting no change", "least_change_taken_as_resolved": "13%"}, "mean bond length": {"bar": "missed, with an error in a change of 2.7% among films, against a bar of 2% and 22% for predicting no change", "least_change_taken_as_resolved": "4%"}, "mean coordination number": {"bar": "missed, with an error in a change of 13% (15% among films), against a bar of 10% and 69% for predicting no change", "least_change_taken_as_resolved": "17%"}}, "failed": {"Tauc gap, between like materials": "an error in a change of 29%, against a bar of 9% and 24% for predicting no change"}}, "atoms_in_the_cell": {"Sb": 44, "Te": 58}, "density_g_per_cm3": 5.956, "youngs_modulus_gpa": 21.851, "mean_coordination": 2.588, "mean_bond_length_angstrom": 2.896, "formation_energy_ev_per_atom": 0.011, "refractive_index": 5.348, "tauc_gap_ev": 0.582, "bulk_modulus_gpa": 18.909, "shear_modulus_gpa": 8.357, "hse06_gap_between_levels_at_gamma_ev": 0.834, "failures": ["It gave no response to a field. The electrons didn't reach self-consistency."], "structure_from_the_learned_potential": {"cubic_cell_side_angstrom": 15.063, "positions_angstrom": {"Sb": [[8.343, 0.374, 9.897], [11.64, 7.679, 3.887], [3.875, 0.914, 11.662], [12.097, 11.672, 7.621], [6.581, 14.095, 13.952], [14.903, 13.367, 10.659], [11.985, 1.498, 12.426], [3.108, 8.753, 0.835], [3.926, 7.7, 13.256], [10.905, 12.827, 10.046], [8.791, 4.443, 8.486], [9.487, 10.399, 4.027], [7.648, 7.16, 9.173], [0.986, 4.197, 0.595], [11.388, 13.963, 2.302], [3.747, 7.536, 9.098], [13.667, 0.484, 14.526], [0.242, 1.749, 3.155], [4.686, 10.295, 6.629], [1.354, 0.677, 5.595], [5.468, 10.496, 0.736], [8.393, 1.501, 5.808], [0.986, 3.118, 9.358], [3.72, 13.307, 3.67], [14.851, 12.078, 0.868], [11.27, 7.566, 10.297], [0.852, 11.617, 5.703], [3.754, 2.263, 5.896], [8.515, 5.045, 4.099], [0.235, 6.238, 12.016], [4.849, 6.515, 1.837], [0.736, 5.078, 5.817], [12.354, 4.906, 14.698], [4.433, 2.313, 1.742], [12.288, 4.872, 6.984], [1.974, 9.256, 7.044], [12.112, 11.653, 3.923], [12.969, 11.431, 11.594], [8.12, 12.899, 4.527], [4.904, 2.289, 9.384], [9.007, 2.021, 14.863], [8.29, 8.528, 1.329], [2.949, 12.162, 12.695], [0.203, 8.327, 3.322]], "Te": [[6.625, 6.842, 14.673], [14.293, 13.436, 7.548], [5.582, 6.163, 10.816], [2.535, 7.433, 4.976], [9.198, 9.871, 6.876], [5.153, 10.177, 12.771], [12.891, 7.654, 12.63], [12.388, 12.995, 14.586], [10.181, 1.506, 8.009], [9.178, 6.937, 12.234], [7.253, 3.637, 1.964], [7.522, 3.051, 10.714], [4.905, 10.223, 9.493], [10.689, 14.077, 5.231], [13.495, 5.602, 3.562], [6.222, 0.161, 7.937], [5.706, 13.542, 11.34], [2.265, 0.642, 8.968], [5.34, 0.554, 4.107], [14.394, 2.412, 6.496], [10.211, 4.427, 12.868], [5.824, 7.297, 6.942], [8.011, 0.369, 1.906], [10.507, 3.019, 4.569], [3.216, 4.035, 3.735], [13.574, 9.84, 9.264], [2.743, 3.752, 11.575], [11.629, 4.675, 9.779], [14.494, 6.371, 7.979], [7.705, 12.212, 7.357], [8.801, 12.733, 1.371], [1.954, 0.91, 1.057], [10.101, 6.348, 1.774], [6.746, 7.88, 3.679], [5.567, 11.122, 3.663], [13.838, 9.194, 5.597], [14.169, 14.247, 3.409], [11.575, 2.457, 1.05], [10.299, 6.831, 6.348], [2.803, 4.615, 7.753], [9.732, 14.905, 12.985], [14.498, 3.459, 13.317], [8.668, 11.084, 13.044], [3.368, 12.983, 6.516], [9.32, 10.417, 10.433], [0.438, 6.899, 14.84], [1.795, 10.792, 2.98], [4.263, 13.066, 0.418], [0.797, 10.496, 13.729], [0.878, 14.638, 12.989], [3.656, 4.504, 14.847], [5.735, 1.703, 13.846], [10.697, 10.074, 14.608], [13.076, 0.467, 10.019], [13.127, 9.879, 1.637], [1.83, 8.493, 11.298], [2.388, 11.814, 9.815], [6.791, 3.875, 6.319]]}}, "structure_relaxed_by_dft": {"cubic_cell_side_angstrom": 15.265, "positions_angstrom": {"Sb": [[8.411, 0.437, 10.27], [11.646, 7.558, 3.459], [3.893, 0.663, 11.695], [12.455, 11.477, 7.836], [6.7, 14.286, 14.162], [15.198, 13.382, 10.931], [12.123, 1.548, 12.361], [3.492, 9.15, 0.907], [3.636, 7.764, 13.262], [11.154, 12.832, 10.123], [8.762, 4.834, 8.986], [9.578, 10.619, 4.171], [7.215, 7.379, 9.328], [1.011, 4.518, 0.745], [11.597, 0.173, 3.261], [3.525, 7.283, 9.079], [13.632, 0.698, 14.682], [0.363, 1.762, 3.181], [4.651, 10.046, 6.483], [1.347, 0.626, 5.649], [5.822, 10.874, 0.78], [9.174, 1.558, 6.314], [0.837, 2.832, 9.496], [3.799, 13.48, 3.57], [0.385, 12.933, 0.03], [11.518, 7.754, 10.524], [0.925, 11.642, 5.629], [3.774, 2.201, 5.909], [8.786, 5.11, 4.501], [15.117, 6.343, 12.336], [4.9, 6.848, 2.122], [0.588, 5.052, 5.675], [12.314, 5.265, 14.893], [4.434, 2.327, 1.725], [12.504, 4.957, 7.557], [1.889, 9.26, 7.012], [12.334, 11.505, 3.708], [13.134, 11.559, 11.896], [8.549, 13.247, 4.742], [4.936, 2.212, 9.555], [8.943, 2.31, 15.219], [8.318, 8.684, 1.204], [3.228, 12.082, 12.49], [15.258, 8.382, 3.083]], "Te": [[6.537, 6.963, 14.987], [14.734, 13.155, 7.617], [5.287, 6.146, 11.061], [2.279, 7.484, 4.802], [9.19, 9.994, 6.971], [5.212, 10.095, 12.752], [12.909, 7.968, 13.087], [12.857, 13.037, 14.696], [10.567, 2.052, 8.712], [9.101, 6.88, 12.133], [7.268, 3.613, 2.538], [7.343, 2.988, 11.058], [5.007, 10.077, 9.328], [11.065, 14.255, 5.854], [13.693, 5.641, 3.228], [6.549, 0.244, 8.05], [6.2, 13.756, 11.432], [2.248, 0.457, 8.959], [5.383, 0.475, 4.228], [14.541, 2.344, 6.542], [10.222, 4.527, 13.056], [5.566, 7.103, 6.935], [8.34, 0.704, 2.261], [10.963, 3.272, 4.815], [3.133, 3.937, 3.75], [13.873, 9.675, 9.564], [2.602, 3.347, 11.749], [12.715, 5.098, 10.411], [14.571, 6.886, 7.417], [7.706, 12.392, 7.409], [10.017, 13.549, 1.779], [2.086, 0.769, 1.158], [10.005, 6.343, 1.47], [6.868, 7.944, 3.821], [5.93, 11.632, 3.556], [13.669, 9.522, 5.345], [14.289, 14.464, 3.076], [11.599, 2.71, 0.921], [10.386, 6.818, 7.288], [2.516, 4.53, 7.841], [9.835, 0.152, 13.318], [14.674, 3.536, 13.819], [8.687, 11.479, 12.851], [3.436, 12.923, 6.379], [9.486, 10.453, 10.36], [0.622, 7.167, 15.129], [1.799, 10.798, 2.57], [4.389, 13.247, 0.236], [0.923, 10.738, 13.573], [0.765, 14.957, 13.228], [3.667, 4.496, 15.087], [5.557, 1.591, 14.013], [10.268, 10.102, 14.608], [13.344, 0.188, 10.142], [12.691, 9.545, 1.63], [1.635, 8.383, 11.263], [2.636, 11.613, 9.725], [7.27, 3.858, 6.69]]}}, "run_times": ["melt and quench on a learned NEP in LAMMPS, and an anneal on PET-MAD-S 1.6, 6 runs (98 to 102 atoms): 1,034 to 1,215 s each on 4 vCPUs (AMD EPYC).", "r²SCAN+rVV10 relaxation in VASP, 6 runs (98 to 102 atoms): 799 to 2,122 s each on 16 vCPUs (AMD EPYC, Intel Xeon).", "r²SCAN response to a field in VASP (98 atoms): 10,219 s on 16 vCPUs (AMD EPYC).", "r²SCAN+rVV10 elastic constants in VASP, 6 runs (98 to 102 atoms): 957 to 1,372 s each on 16 vCPUs (AMD EPYC, Intel Xeon).", "HSE06 levels in VASP, 4 runs (98 to 102 atoms): 155 to 218 s each on 16 vCPUs (AMD EPYC, Intel Xeon).", "r²SCAN optical spectrum in VASP, 4 runs (98 to 102 atoms): 368 to 546 s each on 16 vCPUs (AMD EPYC, Intel Xeon).", "r²SCAN response to a field in VASP, with no result, 3 runs: 78 to 6,111 s each on 16 vCPUs (AMD EPYC, Intel Xeon)."]}